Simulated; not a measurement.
{"formula": "LaSi2P6", "space_group": "Cmc2_1", "property": "effective masses", "method": {"name": "r²SCAN without spin–orbit coupling or phonons, as the bare bands' conductivity masses, averaged over each edge's carriers at 300 K", "program": "The DFT code and BoltzTraP2 26.3.1", "known_error": "In our tests against HSE06 with spin–orbit coupling, r²SCAN's mean masses were 8% off for the electrons of 12 semiconductors and 13% off for the holes of nine, which were mostly too light."}, "notes": ["A carrier's mass is the harmonic mean over directions.", "The distance to the next band is the least at one k-point, among the states within 0.1 eV of the edge.", "Coordinates of k are in the reciprocal axes of the conventional cell."], "values": {"electron_mass_mₑ": 1.2, "electron_masses_by_direction_mₑ": {"along c": 0.79, "along a": 1.1, "along b": 4.0}, "electron_density_of_states_mass_mₑ": 1.9, "effective_density_of_conduction_states_at_300_K_per_cm3": 6.8e+19, "conduction_bottom_at": "near k = (0, 0.67, 0)", "distance_to_the_next_conduction_band_eV": 0.0, "hole_mass_mₑ": 2.2, "hole_masses_by_direction_mₑ": {"along c": 1.1, "along a": 2.3, "along b": 29}, "hole_density_of_states_mass_mₑ": 2.6, "effective_density_of_valence_states_at_300_K_per_cm3": 1.1e+20, "valence_top_at": "Γ", "distance_to_the_next_valence_band_eV": 0.16}, "structure": {"cell": {"a": 10.183, "b": 28.373, "c": 10.474}, "sites": [["La", "4a", 0, 0.0413, 0], ["La", "4a", 0, 0.234, 0.4611], ["La", "4a", 0, 0.31, 0.9804], ["La", "4a", 0, 0.4187, 0.575], ["Si", "8b", 0.1608, 0.0807, 0.3981], ["Si", "8b", 0.1707, 0.4336, 0.2164], ["Si", "8b", 0.1712, 0.1785, 0.1899], ["Si", "8b", 0.1772, 0.1649, 0.8569], ["P", "4a", 0, 0.0429, 0.2981], ["P", "4a", 0, 0.0774, 0.7182], ["P", "4a", 0, 0.1554, 0.7239], ["P", "4a", 0, 0.2267, 0.1732], ["P", "4a", 0, 0.3173, 0.6979], ["P", "4a", 0, 0.3455, 0.3666], ["P", "4a", 0, 0.4257, 0.9362], ["P", "4a", 0, 0.4683, 0.113], ["P", "8b", 0.1537, 0.0478, 0.5964], ["P", "8b", 0.1553, 0.3547, 0.223], ["P", "8b", 0.1604, 0.458, 0.8238], ["P", "8b", 0.1653, 0.2669, 0.6898], ["P", "8b", 0.1995, 0.4707, 0.4014], ["P", "8b", 0.2035, 0.156, 0.3953], ["P", "8b", 0.2053, 0.1233, 0.0386], ["P", "8b", 0.2063, 0.2415, 0.8851]], "relaxed_in": "r²SCAN", "starting_structure": "a calculated one from the Materials Project"}, "ground_state": {"method": "r²SCAN", "program": "dft", "energy_above_hull_meV_per_atom": 0, "magnetic_order": "none"}, "notes_on_the_results": {"notes": ["The remaining notes are on the crystal's structure and ground state.", "At its size, the gap in r²SCAN is typically 20 to 40% too narrow, by our tests, and can be under half the real one."]}, "run_times": {"this_property": ["r²SCAN single point with band energies, 7 runs (72 atoms, 15 k-points): from 28 s (bands at 1 k-point) to 18 min (bands at 320 k-points) on 16 vCPUs (AMD EPYC), summing to 57 min.", "BoltzTraP2, band interpolation and Boltzmann transport (72 atoms, 11 bands, 417 irreducible k-points): 4 s on 4 vCPUs (Intel Xeon).", "Together these used 15 vCPU-hours."]}}